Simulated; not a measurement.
{"formula": "C10H13BrO2", "space_group": "P2_1", "property": "effective masses", "method": {"name": "r²SCAN+rVV10 without spin–orbit coupling or phonons, as the bare bands' conductivity masses, averaged over each edge's carriers at 300 K", "program": "The DFT code and BoltzTraP2 26.3.1"}, "notes": ["A carrier's mass is the harmonic mean over directions.", "The distance to the next band is the least at one k-point, among the states within 0.1 eV of the edge.", "A density-of-states mass gives the effective density of states at 300 K, and can lie under the conductivity mass where a band isn't parabolic.", "Values are capped at 50 mₑ. A heavier mass is only rough, and the interpolation's noise can make it far too light.", "Coordinates of k are in the reciprocal axes of the conventional cell.", "The remaining notes are on the crystal's structure and ground state.", "In a crystal of molecules, the gap in r²SCAN+rVV10 was typically 35 to 45% narrower than by G₀W₀ in our tests."], "caution": "Some of these results are doubtful; see the notes after them.", "structure": {"cell": {"a": 6.093, "b": 7.864, "c": 9.771, "beta": 92.62}, "sites": [["C", "2a", -0.002, 0, 0.2853], ["C", "2a", 0.0226, 0.3175, 0.3366], ["C", "2a", 0.0741, 0.0523, 0.0597], ["C", "2a", 0.1201, 0.5031, 0.8567], ["C", "2a", 0.1394, 0.1647, 0.28], ["C", "2a", 0.1308, 0.8347, 0.2948], ["C", "2a", 0.2401, 0.91, 0.0616], ["C", "2a", 0.2615, 0.8073, 0.1719], ["C", "2a", 0.3745, 0.1527, 0.3397], ["C", "2a", 0.3913, 0.8922, 0.9521], ["H", "2a", 0.0147, 0.3084, 0.4475], ["H", "2a", 0.0336, 0.0942, 0.9553], ["H", "2a", 0.0182, 0.7268, 0.3067], ["H", "2a", 0.1136, 0.5075, 0.6305], ["H", "2a", 0.1123, 0.4331, 0.3121], ["H", "2a", 0.1437, 0.828, 0.708], ["H", "2a", 0.1925, 0.3805, 0.8857], ["H", "2a", 0.2467, 0.6012, 0.8652], ["H", "2a", 0.2414, 0.8302, 0.3863], ["H", "2a", 0.3811, 0.7044, 0.1737], ["H", "2a", 0.4595, 0.2727, 0.3248], ["H", "2a", 0.4652, 0.0481, 0.2966], ["H", "2a", 0.508, 0.7846, 0.9622], ["O", "2a", 0.1649, 0.1964, 0.1338], ["O", "2a", 0.3984, -0.0106, 0.8544], ["Br", "2a", 0.3894, 0.1127, 0.539]], "relaxed_in": "r²SCAN+rVV10", "starting_structure": "a measured one from the Crystallography Open Database"}, "values": {"electron_mass_mₑ": 24, "electron_masses_by_direction_mₑ": {"along b": 16, "at 12° from the normal to the ab plane": 22, "at 12° from a": "over 50"}, "electron_density_of_states_mass_mₑ": 13, "effective_density_of_conduction_states_at_300_K_per_cm3": 1.2e+21, "conduction_bottom_at": "zone-boundary point k = (0, 0, 0.5)", "distance_to_the_next_conduction_band_eV": 0.0, "hole_mass_mₑ": 14, "hole_masses_by_direction_mₑ": {"along b": 8.4, "at 13° from c": 17, "at 13° from the normal to the bc plane": 23}, "hole_density_of_states_mass_mₑ": 9.8, "effective_density_of_valence_states_at_300_K_per_cm3": 7.7e+20, "valence_top_at": "zone-boundary point k = (0.5, 0, 0)", "distance_to_the_next_valence_band_eV": 0.0}, "ground_state": {"method": "r²SCAN+rVV10", "program": "dft", "energy_above_hull_meV_per_atom": 193, "magnetic_order": "none"}, "notes_on_the_results": {"notes": ["Electrons, whose edge lies at the zone-boundary point k = (0, 0, 0.5): 15.8 mₑ along b, 22.5 at 12° from the normal to the ab plane and 64 at 12° from a, with a harmonic mean of 24.3. Their density-of-states mass, with all bands and valleys, is 13.0 mₑ. At the edge's own wavevector, the next band lies 0.11 eV higher. Among the states within 0.1 eV of the edge, that vertical distance falls to zero.", "HSE06 puts the valence top near k = (0.38, 0, 0.23), so the holes' masses may differ from these.", "The remaining notes are on the crystal's structure and ground state.", "Its volume ends 8% smaller than in the measured structure from which it began. The calculation leaves out thermal and zero-point expansion."], "on_the_method": {"known_error": "We have no test on crystals of molecules or on bands as narrow as its electrons' and holes', whose masses depend strongly on the functional, and whose real carriers often hop as small polarons."}}, "run_times": {"this_property": ["r²SCAN+rVV10 single point with band energies, 5 runs (52 atoms, 24 k-points): from 14 s (bands at 40 k-points) to 90 s (bands at 320 k-points) on 16 vCPUs, summing to 4.8 min.", "BoltzTraP2, band interpolation and Boltzmann transport (52 atoms, 6 bands, 312 irreducible k-points): 4 s on 4 vCPUs (AMD EPYC).", "Together these used 77 vCPU-minutes."]}}